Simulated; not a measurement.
{"formula": "LaInPo2", "space_group": "Amm2", "property": "electric field gradients and quadrupole couplings", "method": {"name": "r²SCAN+rVV10", "program": "dft", "known_error": "In our tests on 74 crystals, 83 quadrupole couplings of various elements lay typically 10% from the measured ones, and within 25% four times in five, though small ones can be far off."}, "notes": ["The gradients are for atoms at rest. Vzz is the tensor's principal value of largest size. A coupling is the size of eQVzz/h, for the isotope's tabulated quadrupole moment Q (Stone, IAEA, INDC(NDS)-0833, 2021). A site's number counts its element's sites in the structure's order.", "Spin–orbit coupling is left out, which can move the gradients at and beside In and Po. In our tests it moved some heavy elements' by next to nothing, and Bi's in Bi₂Se₃ by over half.", "We haven't compared a gradient at Po1 and Po2 with measurement, so the known error doesn't cover it.", "The remaining notes are on the crystal's structure and ground state.", "Nearly all the compounds of Po from which the hull is built are copies of like elements' compounds, so a missing competing phase is likelier than usual.", "The ground state's two gaps alone don't show whether spin–orbit coupling has inverted the bands.", "Without spin–orbit coupling, the gap in r²SCAN+rVV10 of a compound of Pb, Bi or Po can be far wider than the real one, as it is in PbTe and Bi₂Te₃.", "With spin–orbit coupling a gap in r²SCAN+rVV10 is usually too narrow, unless the bands are inverted, so it needn't be nearer the real one than the gap without."], "structure": {"cell": {"a": 4.734, "b": 4.53, "c": 12.329}, "sites": [["La", "2a", 0, 0, 0], ["In", "2b", 0.5, 0, 0.192], ["Po", "2a", 0, 0, 0.7101], ["Po", "2b", 0.5, 0, 0.431]], "relaxed_in": "r²SCAN+rVV10", "starting_structure": "a guess, made by putting other elements into another crystal's structure, with its cell estimated from like compounds, by learned potentials and a fit to DFT's volumes"}, "values": {"sites": {"La": {"Vzz_1e21_V_per_m2": 1.67, "asymmetry": 0.19, "isotope": "139La", "quadrupole_coupling_size_MHz": 8.29, "highest_NQR_line_MHz": 1.77}, "In": {"Vzz_1e21_V_per_m2": -11.6, "asymmetry": 0.49, "Vzz_axis": "along c (towards a neighbouring Po)", "isotope": "115In", "quadrupole_coupling_size_MHz": 217, "highest_NQR_line_MHz": 35.4}, "Po1": {"Vzz_1e21_V_per_m2": -25.9, "asymmetry": 0.67}, "Po2": {"Vzz_1e21_V_per_m2": 31.0, "asymmetry": 0.19}}}, "ground_state": {"method": "r²SCAN+rVV10", "program": "dft", "energy_above_hull_meV_per_atom": 0, "magnetic_order": "none"}, "notes_on_the_results": {"notes": ["By Löwdin's projections, In's p orbital along the axis of Vzz holds 0.65 electrons, and the two across it 0.53 each on average. These counts move charge from anions to cations, so they compare only between sites with like neighbours, and to about 0.03 electron. In our tests an imbalance of under 0.2 electron followed the gradient poorly."]}, "run_times": {"this_property": ["r²SCAN+rVV10 single point with electric field gradients (4 atoms, 270 k-points): 28 s on 4 vCPUs (Intel Xeon).", "r²SCAN+rVV10 single point (4 atoms, 270 k-points): 34 s on 4 vCPUs (Intel Xeon).", "Together these used 4.1 vCPU-minutes."]}}